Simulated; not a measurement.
{"formula": "NiP4O11", "space_group": "P2_1/c", "property": "relaxed structure and formation energy", "method": {"name": "r²SCAN+U (U = 2.4 eV on Ni)", "program": "dft", "known_error": "On oxides and halides with a U in our tests, it missed measured formation enthalpies by 0.03 eV per atom and volumes by 1% on average. Its competing phases and elements may have used any of our builds. Put on one zero, their energies agreed within 0.13 meV per atom in nine of ten, but about one magnetic run in fifty ended in another state."}, "notes": ["A learned potential took the relaxation's first steps, and DFT finished it. No distortion of lower symmetry was looked for, except any that an order of spins or orbitals brings, so the crystal may be unstable against one.", "The hull is built from a list of measured and predicted phases of these elements, in the same method. Most of those were relaxed by a learned potential and then loosely by DFT, which in a few left the potential's cell as it was.", "The energies of the metals with a U, and of O₂, F₂ and Cl₂, each have a shift that is fitted to measured formation enthalpies.", "A label such as P1 counts that element's sites, in the structure's order.", "The formation energy is relative to Ni's fitted energy, black P (measured enthalpies usually start from red P or else from white P, which lies higher) and O₂'s fitted energy.", "Our list of phases has no other structure of this formula, so none was compared.", "In our tests on oxides of divalent Mn or Ni, the gap in r²SCAN with a U was mostly too narrow, by up to 1.8 eV.", "r²SCAN+U can choose the wrong magnetic order, or give one to a crystal that really has none."], "caution": "Some of these results are doubtful; see the notes after them.", "structure": {"cell": {"a": 9.407, "b": 8.044, "c": 13.187, "beta": 123.54}, "sites": [["Ni", "4e", 0.2473, 0.0147, 0.2806], ["P", "4e", 0.1367, 0.1131, 0.8251], ["P", "4e", 0.3153, 0.6123, 0.2552], ["P", "4e", 0.3307, 0.6256, 0.0428], ["P", "4e", 0.3307, 0.5003, 0.5729], ["O", "4e", 0.0113, 0.5799, 0.6675], ["O", "4e", 0.1504, 0.242, 0.264], ["O", "4e", 0.1702, 0.5533, 0.2693], ["O", "4e", 0.2274, 0.5412, 0.9244], ["O", "4e", 0.2465, 0.071, 0.1281], ["O", "4e", 0.2515, 0.568, 0.1209], ["O", "4e", 0.2751, 0.6793, 0.5205], ["O", "4e", 0.3075, 0.1045, 0.9643], ["O", "4e", 0.3655, 0.7135, 0.7897], ["O", "4e", 0.4675, 0.0134, 0.8374], ["O", "4e", 0.4822, 0.118, 0.3797]], "relaxed_in": "r²SCAN+U (U = 2.4 eV on Ni)", "before_relaxation": {"source": "a measured one from the Crystallography Open Database", "space_group": "P2_1/c", "cell": {"a": 9.375, "b": 8.019, "c": 13.153, "beta": 123.72}, "sites": [["Ni", "4e", 0.2474, 0.0149, 0.2805], ["P", "4e", 0.1371, 0.1131, 0.8249], ["P", "4e", 0.3152, 0.6118, 0.2552], ["P", "4e", 0.3301, 0.6257, 0.0429], ["P", "4e", 0.3306, 0.5009, 0.5724], ["O", "4e", 0.0109, 0.5802, 0.668], ["O", "4e", 0.1512, 0.242, 0.2644], ["O", "4e", 0.1696, 0.5525, 0.2685], ["O", "4e", 0.2274, 0.5408, 0.9247], ["O", "4e", 0.246, 0.0695, 0.1273], ["O", "4e", 0.2506, 0.5691, 0.1206], ["O", "4e", 0.2748, 0.6795, 0.5198], ["O", "4e", 0.3081, 0.1039, 0.9644], ["O", "4e", 0.3658, 0.7145, 0.7905], ["O", "4e", 0.4671, 0.0141, 0.8369], ["O", "4e", 0.4832, 0.1173, 0.3789]]}}, "values": {"formation_energy_eV_per_atom": -2.228, "energy_above_hull_meV_per_atom": 0, "band_gap_eV": 5.06, "gap_is_direct": true, "least_direct_gap_eV": 5.06, "density_g_per_cm3": 2.86, "volume_Å3_per_atom": 13.0, "magnetic_order": "ferromagnetic", "kind_of_order_is_decided_in_this_method": false, "net_moment_μB_per_formula_unit": 2.0, "dimensions_of_bonding": 3, "is_polar": false, "nearest_neighbours_Å": {"P–O": 1.46, "Ni–O": 2.0}, "neighbours": {"Ni": "6 O at 2.00 to 2.11 Å [NiO₆ octahedron, angles 86 to 97°]", "P1, P2, P3 and P4": "4 O at 1.46 to 1.64 Å", "O1, O2, O4, O5, O9 and O11": "1 P at 1.46 to 1.47 Å and 1 Ni at 2.00 to 2.11 Å (P–O–Ni 134 to 158°)", "O3, O6, O7, O8 and O10": "2 P at 1.55 to 1.64 Å (127 to 145° apart)"}, "lowest_mixture_of_other_formulas": [{"formula": "NiP2O6", "space_group": "C2/c", "share_of_atoms": 0.562, "formation_energy_eV_per_atom": -2.218, "structure_is_from": "our own calculations"}, {"formula": "P2O5", "space_group": "Pnma", "share_of_atoms": 0.438, "formation_energy_eV_per_atom": -2.224, "structure_is_from": "the Materials Project"}], "energy_above_that_mixture_meV_per_atom": -7}, "measured": ["Measured at 299 K: a = 9.375 Å, b = 8.019 Å, c = 13.153 Å and β = 123.72° (Olbertz et al., Acta Crystallographica C, 1995; COD 2003539). The relaxed volume is 1.1% larger. In the measured cell, the relaxed fractional coordinates put every atom within 0.02 Å of its measured place.", "Measured: volume 12.85 Å³/atom (299 K, diffraction)."], "notes_on_the_results": {"notes": ["The lowest orders that were compared lie within 1 meV per magnetic atom of each other, so in this method the crystal would order only below about 10 K, if at all, unless other pairs of spins couple more strongly.", "Through its 6 O, Ni shares corners with 6 P. Through their 4 O, P1 and P3 each share corners with 2 Ni and 2 P (P–O–P 127 to 145°). Through their 4 O, P2 and P4 each share corners with 1 Ni and 3 P (P–O–P 127 to 145°).", "The relaxed crystal is itself among the listed phases, one from the Materials Project, and the Materials Project or the COD lists a sample in its space group.", "The magnetic order is undecided, since the lowest states are too close to rank with confidence.", "Occupations of the d shells' natural orbitals, out of 1 for each spin, with U = 2.4 eV on Ni: Ni, majority 1.00 × 3, 0.99 × 2 and minority 1.00 × 3, 0.11, 0.10.", "The band gap is direct, at Γ. Both edges of the gap belong to the minority spin. The conduction bands are as low at the zone-boundary point k = (0.5, 0, 0), to within 0.01 eV. Here k is in the reciprocal axes of the conventional cell."]}, "run_times": {"relaxation_and_ground_state": ["The learned potential PET-OMat, first guess at the structure, which DFT may not use (64 atoms): 24 s on 4 vCPUs (AMD EPYC).", "r²SCAN+U single point, 21 runs: from 12 s (64 atoms, 12 k-points, light settings) to 2.0 min (64 atoms, 48 k-points, spin-polarised) on 16 vCPUs (AMD EPYC), summing to 12 min.", "r²SCAN+U relaxation (64 atoms, 12 k-points, spin-polarised, 8 steps): 56 s on 16 vCPUs (AMD EPYC).", "r²SCAN+U single point with band energies, 2 runs (64 atoms, 48 k-points, spin-polarised): 1.9 min (bands at 42 k-points) and 2.3 min (bands at 59 k-points) on 16 vCPUs (AMD EPYC).", "Together these used 4.6 vCPU-hours."]}}